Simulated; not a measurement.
{"formula": "KLaO2", "space_group": "R-3m", "property": "lattice thermal conductivity", "of": {"temperature_K": 300}, "method": {"name": "the phonons' Boltzmann equation with three-phonon, four-phonon and isotope scattering, and wave-like tunnelling between branches, on forces from r²SCAN", "program": "The DFT code, phono3py 4.13 and FourPhonon 1.3, with our own scripts for the force constants", "known_error": "In our test of r²SCAN near 300 K on 44 crystals that are bonded in three dimensions, it lay typically 13% above single crystals' measured values and 50% above polycrystals', and one in ten was off by a factor of 2."}, "notes": ["The conductivity is a mean over directions, for the perfect lattice as it is at 0 K, whether or not that survives to this temperature.", "The force constants were fitted to the forces in 108 randomly displaced supercells, with Born charges found by perturbation theory with r²SCAN.", "The strongest bonds set the cubic forces' share, which says little of a loosely held atom.", "The carriers' medians are weighted by the heat that each mode carries, and that of the free path needn't be the product of the other two. These medians follow whichever modes still carry the heat, so more scattering can raise them.", "The carriers' speed along a direction is only its part that way, and the figures that name no direction are of the mean.", "Branches are counted from the lowest at each wavevector.", "The phonons' mesh has 3,249 wavevectors, and a listed mode's share of the heat is that of all its equivalent wavevectors together. The modes nearest Γ also stand for the longer waves that the mesh misses, so their shares, and those of the lowest frequencies, depend on the mesh.", "Tunnelling between branches is in the conductivity, and is left out of the shares of the heat and of the medians.", "The grains' walls are taken to scatter every phonon. The values by axis within one grain have the bulk crystal's tunnelling.", "Wavevectors q are in the reciprocal axes of the conventional cell.", "The remaining notes are on the crystal's structure and ground state.", "The gap in r²SCAN is typically 20 to 30% too narrow, by our tests."], "structure": {"cell": {"a": 3.717, "c": 18.651}, "sites": [["K", "3a", 0, 0, 0], ["La", "3b", 0, 0, 0.5], ["O", "6c", 0, 0, 0.2311]], "relaxed_in": "r²SCAN", "starting_structure": "a measured one from the Crystallography Open Database"}, "values": {"conductivity_W_per_m_K": 4.7, "conductivity_by_axis_W_per_m_K": {"a": 5.8, "b": 5.8, "c": 2.5}, "isotopically_pure_conductivity_W_per_m_K": 4.7, "conductivity_in_100_nm_grains_W_per_m_K": 3.5, "conductivity_by_axis_within_one_100_nm_grain_W_per_m_K": {"a": 4.4, "b": 4.4, "c": 1.6}, "frequency_below_which_heat_is_carried_in_100_nm_grains_cm-1": {"50%": 88, "90%": 239}, "percent_of_heat_by_the_lowest_three_branches_in_100_nm_grains": 68, "lattice_thermal_diffusivity_mm2_per_s": 2.3, "isochoric_heat_capacity_MJ_per_m3_K": 2.01, "heat_carriers": {"median_free_path_nm": 16, "median_speed_km_per_s": 2.8, "median_lifetime_ps": 5.6, "percent_of_heat_capacity_that_carries_half_the_heat": 1.9}, "heat_carriers_along_the_best_direction": {"median_speed_km_per_s": 2.3, "median_lifetime_ps": 4.8, "percent_of_heat_capacity_that_carries_half_the_heat": 1.4}, "heat_carriers_along_the_worst_direction": {"median_speed_km_per_s": 2.0, "median_lifetime_ps": 14, "percent_of_heat_capacity_that_carries_half_the_heat": 0.29}, "frequency_below_which_heat_is_carried_cm-1": {"50%": 67, "90%": 158}, "percent_of_heat_by_frequency_cm-1": {"0 to 50": 35, "50 to 100": 32, "100 to 150": 22, "150 to 200": 3, "200 to 250": 2, "250 to 300": 3, "over 300": 4}, "percent_of_heat_by_branch": {"1": 15, "2": 32, "3": 28, "4": 7, "5": 8, "6": 1, "7 to 12": 8}, "modes_that_carry_the_most_heat": [{"branch": 3, "at": "q = (1/19, 0, 0)", "equivalent_wavevectors": 6, "frequency_cm-1": 33, "speed_km_per_s": 5.9, "lifetime_ps": 44, "percent_of_heat": 5.8}, {"branch": 2, "at": "q = (1/19, 0, 0)", "equivalent_wavevectors": 6, "frequency_cm-1": 19, "speed_km_per_s": 3.4, "lifetime_ps": 75, "percent_of_heat": 3.3}, {"branch": 1, "at": "q = (1/19, 0, 1/3)", "equivalent_wavevectors": 6, "frequency_cm-1": 23, "speed_km_per_s": 3.0, "lifetime_ps": 75, "percent_of_heat": 2.5}, {"branch": 2, "at": "q = (1/19, 0, 1/3)", "equivalent_wavevectors": 6, "frequency_cm-1": 25, "speed_km_per_s": 3.0, "lifetime_ps": 75, "percent_of_heat": 2.5}, {"branch": 3, "at": "q = (0, 1/19, 1/3)", "equivalent_wavevectors": 6, "frequency_cm-1": 39, "speed_km_per_s": 5.1, "lifetime_ps": 19, "percent_of_heat": 1.9}, {"branch": 2, "at": "q = (0, 1/19, 1/3)", "equivalent_wavevectors": 6, "frequency_cm-1": 25, "speed_km_per_s": 3.0, "lifetime_ps": 50, "percent_of_heat": 1.7}, {"branch": 3, "at": "q = (0, 0, 1/3)", "equivalent_wavevectors": 2, "frequency_cm-1": 27, "speed_km_per_s": 4.4, "lifetime_ps": 50, "percent_of_heat": 1.6}, {"branch": 3, "at": "q = (1/19, 1/19, 1/3)", "equivalent_wavevectors": 12, "frequency_cm-1": 58, "speed_km_per_s": 5.3, "lifetime_ps": 9.1, "percent_of_heat": 1.5}], "heat_capacity_weighted_anharmonic_linewidth_percent_of_frequency": 3.5, "cubic_forces_at_classical_thermal_displacements_percent_of_harmonic": 19, "four_phonon_percent_of_heat_carrying_phonons_scattering": 10, "tunnelling_percent_of_conductivity": 4}, "ground_state": {"method": "r²SCAN", "program": "dft", "energy_above_hull_meV_per_atom": 0, "magnetic_order": "none"}, "notes_on_the_results": {"notes": ["The conductivity would be 12% higher without four-phonon scattering, and 2% lower in the relaxation-time approximation.", "Our own correction for the longest sound waves, which phono3py's mesh samples poorly, gives 9% of the conductivity.", "Tunnelling isn't calculated again for the mean values without four-phonon scattering, with one isotope of each element and in grains, but is held at 0.17 W/(m K).", "By the fitted force constants, the lowest optical mode at Γ is 90 cm⁻¹, moving the atoms mostly perpendicular to c, with 80% of its kinetic energy on K and 20% on La; and the lowest mode of the waves that double the cell, at q = (0, 0, 3/2), is 44 cm⁻¹, moving the atoms mostly perpendicular to c, with 87% of its kinetic energy on La and 13% on O.", "A separate calculation of its harmonic spectrum, by frozen waves, found no imaginary mode at its own wavevectors."]}, "run_times": {"this_property": ["Drawing of randomly displaced supercells: 1 s on 4 vCPUs (AMD EPYC).", "r²SCAN single point, 110 runs: from 7 s (16 atoms, 2×2×2 k-mesh) to 39 s (32 atoms, 12 k-points) on 4 vCPUs (AMD EPYC), summing to 29 min.", "r²SCAN single point, 2 runs (32 atoms, 18 k-points): 14 to 17 s each on 16 vCPUs (AMD EPYC).", "r²SCAN DFPT permittivity and Born charges with their ground state (4 atoms, 108 k-points, further k-points of its own for the field's response): 7 s on 4 vCPUs (Intel Xeon 6975P-C).", "phono3py and FourPhonon, phonon Boltzmann transport with three-phonon scattering and randomly sampled four-phonon processes, after a fit of force constants to given forces (4 atoms, 3,249 three-phonon q-points): 2.1 min on 16 vCPUs (Intel Xeon).", "Together these used 2.6 vCPU-hours."]}}